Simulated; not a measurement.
{"formula": "TiFeRuAl", "space_group": "F-43m", "property": "magnetic moments under pressure", "method": {"name": "r²SCAN, from cells of slightly less and more volume with the shape and atoms relaxed, at 0 K", "program": "dft", "known_error": "In our tests of r²SCAN on three strongly magnetic metals, the net moment's fall with pressure was within 12% of the measured one in two of them, but three times too small in YFe₂, and in 29 crystals whose d ln m/d ln V was 1 or more, another meta-GGA found no magnetic order in half, and typically differed by a factor of two in the rest."}, "notes": ["The remaining notes are on the crystal's structure and ground state.", "r²SCAN puts the magnetic metals Cr, Fe and Co too low in energy beside many of their compounds, so one that has been made can seem unstable, most of all where that element is among its competing phases.", "A non-collinear magnetic order, of which none was calculated, may be lower.", "r²SCAN can give a metal moments that are too large, or that the real one lacks, and can choose the wrong order."], "caution": "The crystal's structure or ground state is in some doubt; see the notes after the results.", "values": {"log_moment_slope_with_log_volume": 2.82, "hydrostatic_bulk_modulus_GPa": 181}, "structure": {"cell": {"a": 5.98}, "sites": [["Ti", "4a", 0, 0, 0], ["Fe", "4c", 0.25, 0.25, 0.25], ["Ru", "4d", 0.75, 0.75, 0.75], ["Al", "4b", 0.5, 0.5, 0.5]], "relaxed_in": "r²SCAN", "starting_structure": "a calculated one from the Open Quantum Materials Database"}, "ground_state": {"method": "r²SCAN", "program": "dft", "energy_above_hull_meV_per_atom": 56, "magnetic_order": "antiferromagnetic"}, "notes_on_the_results": {"notes": ["With 2% less and more volume (steps of 0.02 in ln V), and the shape and atoms relaxed, in the same magnetic order, the pressure changes by +3.80 and −3.44 GPa, which is a bulk modulus of 181 GPa.", "The integral of the spin density's size, which is 0.53 μB per atom, changes by −5.45% when squeezed and by +5.82% when stretched, so d ln m/d ln V is 2.82.", "The remaining notes are on the crystal's structure and ground state.", "In its magnetic order, a distortion strains the crystal by up to 2.8%, which is averaged out in the structure that is given."]}, "run_times": {"this_property": ["r²SCAN relaxation in a fixed cell, 5 runs (16 atoms, 392 k-points, spin-polarised, 1 step): 28 to 38 s each on 16 vCPUs (AMD EPYC), summing to 2.8 min."]}}